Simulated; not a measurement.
{"formula": "Ba2CrNbO6", "space_group": "P6_3/mmc", "property": "Raman spectrum", "method": {"name": "harmonic modes at Γ, from force constants by displacements in r²SCAN+U", "program": "The DFT code, with our own scripts for the modes and their symmetries", "known_error": "In our tests on 11 magnets with a gap, ten of them with a U, half of 62 measured Raman lines were met within 1.2%, and nine in ten within 3.8%."}, "notes": ["Only a few kinds of bond are examined in naming a mode's motion, so it may also stretch others.", "The magnetic order has less symmetry than the atoms, and the modes are averaged over its domains, so any splitting that it causes is left out.", "Scattering by magnons is left out.", "The remaining notes are on the crystal's structure and ground state.", "In our tests on oxides, the gap in r²SCAN with a U missed measured ones by 0.5 eV on average, and was about as often too wide as too narrow.", "r²SCAN+U can choose the wrong magnetic order, or give one to a crystal that really has none."], "values": {"lines_allowed_by_symmetry": 22, "strongest_line_cm-1": null, "strongest_line_percent_of_area": null, "strongest_line_efficiency_1e-9_per_cm_per_sr": null, "total_efficiency_1e-9_per_cm_per_sr": null, "lines": [{"frequency_cm-1": 64, "symmetry": "E2g", "kinetic_energy_and_motion": "Ba 80%"}, {"frequency_cm-1": 99, "symmetry": "E1g", "kinetic_energy_and_motion": "Ba 88%"}, {"frequency_cm-1": 109, "symmetry": "A1g", "kinetic_energy_and_motion": "Ba 99%"}, {"frequency_cm-1": 115, "symmetry": "E2g", "kinetic_energy_and_motion": "Ba 96%"}, {"frequency_cm-1": 172, "symmetry": "E2g", "kinetic_energy_and_motion": "O 38%, Cr 27%, Ba 22%"}, {"frequency_cm-1": 172, "symmetry": "E1g", "kinetic_energy_and_motion": "O 50%, Nb 21%, Cr 17%"}, {"frequency_cm-1": 227, "symmetry": "E2g", "kinetic_energy_and_motion": "O 74%"}, {"frequency_cm-1": 259, "symmetry": "A1g", "kinetic_energy_and_motion": "Nb 70%, O 21%"}, {"frequency_cm-1": 310, "symmetry": "E1g", "kinetic_energy_and_motion": "Cr 70%, O 17%"}, {"frequency_cm-1": 320, "symmetry": "E1g", "kinetic_energy_and_motion": "O 54%, Nb 45%"}, {"frequency_cm-1": 322, "symmetry": "E2g", "kinetic_energy_and_motion": "Nb 51%, O 45%"}, {"frequency_cm-1": 376, "symmetry": "E1g", "kinetic_energy_and_motion": "O 87%"}, {"frequency_cm-1": 376, "symmetry": "E2g", "kinetic_energy_and_motion": "O 85%"}, {"frequency_cm-1": 380, "symmetry": "A1g", "kinetic_energy_and_motion": "Cr 70%, Nb 18%"}, {"frequency_cm-1": 396, "symmetry": "E2g", "kinetic_energy_and_motion": "O 76%, Cr 23%"}, {"frequency_cm-1": 428, "symmetry": "E1g", "kinetic_energy_and_motion": "O 93%; stretches Cr–O"}, {"frequency_cm-1": 457, "symmetry": "A1g", "kinetic_energy_and_motion": "O 81%"}, {"frequency_cm-1": 521, "symmetry": "E2g", "kinetic_energy_and_motion": "O 81%, Cr 18%; stretches Cr–O"}, {"frequency_cm-1": 573, "symmetry": "E1g", "kinetic_energy_and_motion": "O 95%; stretches Nb–O and Cr–O"}, {"frequency_cm-1": 582, "symmetry": "E2g", "kinetic_energy_and_motion": "O 93%; stretches Nb–O and Cr–O"}, {"frequency_cm-1": 622, "symmetry": "A1g", "kinetic_energy_and_motion": "O 91%; stretches Cr–O"}, {"frequency_cm-1": 758, "symmetry": "A1g", "kinetic_energy_and_motion": "O 94%; stretches Nb–O and Cr–O"}], "optical_modes_by_where_symmetry_allows_them": {"Raman": "6A1g + 7E1g + 9E2g", "infrared": "9A2u + 12E1u", "neither Raman nor infrared": "2A1u + 2A2g + 7B1g + 3B1u + B2g + 9B2u + 11E2u"}}, "structure": {"cell": {"a": 5.749, "c": 18.842}, "sites": [["Ba", "2a", 0, 0, 0], ["Ba", "2c", "1/3", "2/3", 0.25], ["Ba", "4f", "1/3", "2/3", 0.6409], ["Cr", "4e", 0, 0, 0.183], ["Nb", "4f", "1/3", "2/3", 0.0644], ["O", "6g", 0.5, 0, 0], ["O", "6h", 0.8496, 0.6992, 0.25], ["O", "12k", 0.1696, 0.3392, 0.1212]], "relaxed_in": "r²SCAN+U (U = 1 eV on Cr)", "starting_structure": "a calculated one from the Materials Project"}, "ground_state": {"method": "r²SCAN+U", "program": "dft", "energy_above_hull_meV_per_atom": 0, "magnetic_order": "antiferromagnetic"}, "notes_on_the_results": {"notes": ["The lines' areas aren't calculated. They are calculated only for cells of up to 600 valence electrons, semicore shells included, and this one has 664.", "A separate calculation of its harmonic spectrum, by frozen waves, found no imaginary mode at its own wavevectors."]}, "run_times": {"this_property": ["r²SCAN+U finite-difference Γ-point phonons with their ground state (80 atoms, 16 k-points, spin-polarised): 4.7 h on 16 vCPUs (AMD EPYC)."]}}